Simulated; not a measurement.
{"formula": "AmAsO4", "space_group": "I4_1/a", "property": "band gap", "method": {"name": "HSE06, without phonons or spin–orbit coupling", "program": "our DFT code", "known_error": "We have no test on such magnets, and in our tests on four magnetic dioxides of actinides HSE06 missed the measured gap by 0.3 eV on average."}, "notes": ["With americium this gap may depend on the code: in our one test, of its diiodide, VASP's was 0.4 eV narrower than our DFT code's.", "HSE06 with spin–orbit coupling isn't set up here for magnets.", "Spin–orbit coupling, which is left out, splits a partly filled f shell, and may change this gap markedly.", "Coordinates of k are in the reciprocal axes of the conventional cell.", "The remaining notes are on the crystal's structure and ground state.", "Nearly all the compounds of Am from which the hull is built are copies of like elements' compounds, so a missing competing phase is likelier than usual.", "A partly filled 5f shell has several states in r²SCAN, and a calculation can end in one that is up to 0.1 eV per atom above the lowest, with another gap and another ranking of the magnetic orders. In our tests against measurement, r²SCAN bound trivalent americium too weakly, by about 0.8 eV for each Am atom, and tetravalent by 0.4. So it can make americium divalent where it really isn't.", "The ground state's moments on americium are the spins alone, without the orbital moments that spin–orbit coupling brings. In trivalent americium, the usual kind, the orbital moment cancels the spin, so americium may really have no moment.", "r²SCAN puts the filled 5f levels of americium too high and the empty ones too low, so the real gap may be much wider than r²SCAN's, as it was by 1.5 to 2 eV in our tests of three dioxides.", "The ground state's two gaps alone don't show whether spin–orbit coupling has inverted the bands.", "r²SCAN can choose the wrong magnetic order, or give one to a crystal that really has none."], "values": {"band_gap_eV": 3.56, "gap_type": "indirect", "valence_top_at": "zone-boundary point k = (0.5, 0.5, 0)", "conduction_bottom_at": "Γ", "least_direct_gap_eV": 3.59, "least_direct_gap_at": "Γ", "band_gap_with_spin_orbit_eV": null}, "structure": {"origin_choice": 2, "cell": {"a": 5.124, "c": 11.502}, "sites": [["Am", "4a", 0, 0.25, 0.125], ["As", "4b", 0, 0.25, 0.625], ["O", "16f", 0.1376, 0.0059, 0.704]], "relaxed_in": "r²SCAN", "starting_structure": "a guess, made by putting other elements into another crystal's structure, with its cell estimated from like compounds, by learned potentials and a fit to DFT's volumes"}, "ground_state": {"method": "r²SCAN", "program": "our DFT code", "energy_above_hull_meV_per_atom": 0, "band_gap_eV": 0.76, "band_gap_with_spin_orbit_eV": 0.37, "magnetic_order": "antiferromagnetic"}, "run_times": {"this_property": ["Our DFT code, HSE06 single point with band energies, 2 runs (12 atoms, 4×4×4 k-mesh, bands at 1 k-point, spin-polarised): 66 to 86 s each on 16 vCPUs.", "Our DFT code, PBEsol+U single point, 2 runs (12 atoms, 16 k-points, spin-polarised): 6 to 13 s each on 4 vCPUs (Intel Xeon).", "Our DFT code, PBEsol+U search for the lowest filling of the orbitals (12 atoms, 16 k-points, spin-polarised, light settings): 39 s on 4 vCPUs (Intel Xeon).", "Together these used 44 vCPU-minutes."]}}